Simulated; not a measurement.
{"formula": "NiSe", "space_group": "P6_3/mmc", "property": "phonon spectrum", "method": {"name": "harmonic phonons by finite displacements in r²SCAN", "program": "The DFT code for the forces and phonopy 4.13 for the interpolation, with our own scripts for the force constants and sums", "known_error": "In our tests of r²SCAN on magnetic insulators, mostly with a U, the highest optical frequency at Γ, without any longitudinal shift, was typically 1% from the measured one and at worst 35% (17 crystals), and the entropy, which lacks the spins' part, up to 22% too low (4)."}, "notes": ["The force constants are from frozen waves at 8 distinct wavevectors, on a superlattice that is at least 11 Å across.", "The LO–TO splitting is from Born charges and ε∞ found by perturbation theory with PBEsol+U, on the crystal as relaxed in PBEsol+U, with a U of 6.2 eV on Ni, so the longitudinal modes and the highest frequency are less sure than the rest.", "The optical frequencies at Γ are without the shift of the longitudinal modes.", "The sums over the modes are given whether or not the crystal survives to each temperature, and leave out anharmonicity, thermal expansion and the spins' part.", "An instability between the calculated wavevectors could be missed, as could a weak one to a uniform strain.", "The Debye temperature is that of a Debye spectrum with the same mean frequency, and can lie far from the usual one, which rests on the sound waves.", "The dispersion's lines are in the reciprocal axes of the conventional cell, and run from Γ up to the wave that doubles the primitive cell. A point with * is interpolated, which is least sure for the lowest branches, and can make a real mode imaginary. At ζ = 0 the longitudinal modes have their shift for that direction.", "The remaining notes are on the crystal's structure and ground state.", "r²SCAN's large moments can open a gap in a chalcogenide or pnictide of Fe, Co or Ni that is really a metal, as FeSe is, though a real gap may also be over twice as wide.", "r²SCAN can choose the wrong magnetic order, or give one to a crystal that really has none."], "values": {"has_imaginary_modes": false, "highest_frequency_cm-1": 232, "optical_frequencies_at_gamma_cm-1": [121, 121, 165, 165, 171, 189, 202, 202, 208], "highest_longitudinal_frequency_at_gamma_cm-1": 221, "frequencies_at_zone_boundary_cm-1": {"A": [72, 72, 72, 72, 124, 124, 195, 195, 195, 195, 198, 198], "L": [100, 100, 120, 120, 158, 158, 178, 178, 184, 184, 214, 214], "M": [102, 109, 122, 124, 136, 153, 156, 173, 189, 193, 213, 232]}, "dispersion_cm-1": {"(ζ, 0, 0)": {"ζ = 0": [0, 0, 0, 121, 121, 165, 165, 171, 189, 202, 208, 221], "ζ = 1/8*": [30, 32, 61, 126, 127, 163, 165, 167, 187, 201, 209, 220], "ζ = 1/4": [60, 63, 115, 138, 139, 151, 158, 161, 182, 203, 214, 217], "ζ = 3/8*": [89, 89, 130, 137, 147, 151, 153, 163, 175, 207, 209, 228], "ζ = 1/2": [102, 109, 122, 124, 136, 153, 156, 173, 189, 193, 213, 232]}, "(ζ, ζ, 0)": {"ζ = 0": [0, 0, 0, 121, 121, 165, 165, 171, 189, 202, 208, 221], "ζ = 1/6*": [69, 78, 127, 139, 142, 142, 155, 169, 178, 198, 214, 219], "ζ = 1/4": [99, 101, 128, 141, 141, 156, 162, 169, 171, 193, 204, 225], "ζ = 1/3*": [89, 126, 130, 130, 154, 154, 163, 163, 187, 187, 195, 221], "ζ = 1/2": [102, 109, 122, 124, 136, 153, 156, 173, 189, 193, 213, 232]}, "(0, 0, ζ)": {"ζ = 0": [0, 0, 0, 121, 121, 165, 165, 189, 190, 202, 202, 208], "ζ = 1/8*": [19, 19, 32, 116, 116, 170, 170, 183, 190, 202, 202, 208], "ζ = 1/4*": [37, 37, 64, 103, 103, 170, 179, 179, 192, 201, 201, 206], "ζ = 3/8*": [55, 55, 88, 88, 95, 149, 188, 188, 194, 199, 199, 203], "ζ = 1/2": [72, 72, 72, 72, 124, 124, 195, 195, 195, 195, 198, 198]}}, "density_of_states": {"bin_width_cm-1": 20, "percent_of_modes": [0, 1, 2, 3, 8, 11, 12, 15, 17, 14, 15, 3]}, "mean_frequency_cm-1": 154, "mean_frequency_by_element_cm-1": {"Ni": 156, "Se": 153}, "debye_temperature_of_the_mean_frequency_K": 296, "widest_gap_cm-1": 0, "zero_point_energy_meV_per_atom": 28.7, "vibrational_free_energy_meV_per_atom": {"50 K": 28, "100 K": 25, "200 K": 6, "298 K": -25, "600 K": -161, "1000 K": -402}, "vibrational_entropy_J_per_K_mol_atoms": {"50 K": 2.8, "100 K": 11.1, "200 K": 25.0, "298 K": 34.2, "600 K": 51.2, "1000 K": 63.8}, "isochoric_heat_capacity_J_per_K_mol_atoms": {"50 K": 7.0, "100 K": 16.7, "200 K": 22.4, "298 K": 23.7, "600 K": 24.6, "1000 K": 24.8}, "isochoric_specific_heat_at_298_K_J_per_g_K": 0.345, "mean_on_site_force_constant_N_per_m": {"Ni": 90, "Se": 118}, "rms_displacement_along_one_axis_at_298_K_Å": {"Ni": 0.089, "Se": 0.082}, "rms_displacement_along_one_axis_at_0_K_Å": {"Ni": 0.045, "Se": 0.04}, "rms_displacement_by_axis_at_298_K_Å": {"Ni": {"c": 0.091, "perpendicular to c": 0.088}, "Se": {"c": 0.089, "perpendicular to c": 0.078}}}, "measured": ["Measured on NiSe (phase not stated): heat capacity 53.4 J/(mol K) (298 K).", "Measured on NiSe (phase not stated): standard entropy 75.2 J/(mol K) (298 K)."], "structure": {"cell": {"a": 3.681, "c": 5.502}, "sites": [["Ni", "2a", 0, 0, 0], ["Se", "2c", "1/3", "2/3", 0.25]], "relaxed_in": "r²SCAN", "starting_structure": "a measured one from the Crystallography Open Database"}, "ground_state": {"method": "r²SCAN", "program": "dft", "energy_above_hull_meV_per_atom": 0, "magnetic_order": "antiferromagnetic"}, "notes_on_the_results": {"notes": ["The zone's boundary is listed only where a wave doubles the cell. The softest mode there has 54% of its kinetic energy on Ni and 46% on Se, and moves the atoms mostly perpendicular to c. Ni moves furthest.", "The spectrum has no gap wider than 6 cm⁻¹.", "The forces are those of its calculated antiferromagnetic order at 0 K."]}, "run_times": {"this_property": ["r²SCAN single point (4 atoms, 1,152 k-points, spin-polarised): 44 s on 4 vCPUs (Intel Xeon).", "r²SCAN single point, 18 runs (spin-polarised): from 48 s (4 atoms, 1,152 k-points) to 5.6 min (16 atoms, 288 k-points) on 16 vCPUs (Intel Xeon), summing to 40 min.", "PBEsol+U single point, 14 runs (4 atoms, spin-polarised): from 4 s to 33 s (both of those: 144 k-points) on 4 vCPUs (Intel Xeon), summing to 2.7 min.", "PBEsol+U search for the lowest filling of the orbitals, 2 runs (4 atoms, 48 k-points, spin-polarised, light settings): 3 to 13 s each on 4 vCPUs (Intel Xeon).", "PBEsol+U relaxation (4 atoms, 384 k-points, spin-polarised, 5 steps): 6 s on 4 vCPUs (Intel Xeon).", "PBEsol+U single point with band energies, 3 runs (4 atoms, 700 k-points, spin-polarised): from 19 s (bands at 86 k-points) to 43 s (bands at 256 k-points) on 4 vCPUs (Intel Xeon), summing to 81 s.", "PBEsol+U DFPT permittivity and Born charges with their ground state (4 atoms, 486 k-points, 600-point k-mesh for the field's response in a reduced basis, 4,800-point k-mesh for the sum of the electric susceptibility, spin-polarised): 9.2 min on 16 vCPUs (Intel Xeon).", "phonopy, phonon spectrum and thermal properties from given force constants (4 atoms): 2 s on 4 vCPUs (AMD EPYC).", "phonopy, phonon density of states from given force constants (4 atoms): 2 s on 4 vCPUs (AMD EPYC).", "phonopy, phonon dispersion from given force constants (4 atoms): 2 s on 4 vCPUs (Intel Xeon).", "Together these used 13 vCPU-hours."]}}